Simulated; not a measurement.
{"formula": "Sr2NiCu3Sn4", "space_group": "P-4m2", "property": "optical response and colour of a metal", "method": {"name": "r²SCAN", "program": "dft", "known_error": "In our tests on 21 metals, its reflectance near 633 nm missed the measured one by 4 percentage points in the median, but by 19 to 28 in copper, TiN and AuAl₂, and in an earlier test by 38 in VN."}, "notes": ["The spectrum is that of independent particles, without local fields or spin–orbit coupling. The free electrons' damping isn't calculated, but taken as 0.1 eV. The transitions between bands are smeared by 0.1 eV, and their lifetimes, which would smooth peaks and dips, are left out.", "A reflectance is a flat surface's at normal incidence, and the colour is that of its mirror reflection in daylight. They and ε are means over polarisations. The film is free-standing and has that mean ε, and the sunlight is AM1.5G. The sphere is far smaller than the wavelength, and a value for a range is a mean over photon energy.", "r²SCAN puts the filled d bands of Cu too high, so any transitions from them begin too low, in a true metal by some tenths of an eV.", "The lowest plasmon is taken as the first energy at which ε₁ rises through zero with an ε₂ under 2, or under 5 if that zero is sharp. The strongest peak of energy loss can lie far higher. Over 8 eV ε₁ often grazes zero, so the plasmon can be many eV wide, and another zero could have counted. Its energy hasn't been tested against measurement."], "values": {"unscreened_plasma_energy_of_free_electrons_eV": 5.1, "least_unscreened_plasma_energy_over_polarisations_eV": 2.88, "polarisation_of_plasmon_and_onset": "across c", "lowest_plasmon_eV": 12.31, "interband_onset_eV": null, "reflectance_percent": {"450 nm": 44, "550 nm": 44, "633 nm": 60, "650 nm": 62}, "permittivity_at_633_nm": {"ε1": -6.7, "ε2": 9.7}, "interband_ε2": {"0.5 eV": 59, "0.75 eV": 39, "1 eV": 23, "1.25 eV": 30, "1.5 eV": 16, "2 eV": 8.9, "3 eV": 9.4, "5 eV": 6.9}, "plasmonic_quality_−ε1/ε2_at_633_nm": 0.7, "colour_CIELAB": {"L*": 75, "a*": 10, "b*": 4, "C*": 11}, "sunlight_absorbed_by_an_opaque_piece_percent": 37, "daylight_through_a_10_nm_film_percent": 43, "width_of_hyperbolic_range_eV": 0.0, "absorption_of_a_small_sphere_in_water_um2_per_um3": {"400 to 700 nm": 24, "700 to 1350 nm": 5.7}, "mean_interband_ε2_from_800_to_2500_nm": 32}, "structure": {"cell": {"a": 4.527, "c": 10.655}, "sites": [["Sr", "2g", 0, 0.5, 0.24], ["Ni", "1a", 0, 0, 0], ["Cu", "1b", 0.5, 0.5, 0], ["Cu", "2g", 0, 0.5, 0.6368], ["Sn", "1c", 0.5, 0.5, 0.5], ["Sn", "1d", 0, 0, 0.5], ["Sn", "2g", 0, 0.5, 0.8834]], "relaxed_in": "r²SCAN", "starting_structure": "a calculated one from the Alexandria database"}, "ground_state": {"method": "r²SCAN", "program": "dft", "energy_above_hull_meV_per_atom": 37, "magnetic_order": "none"}, "notes_on_the_results": {"notes": ["The free electrons' plasma energy is 5.10 eV (5.9 across c and 2.9 along c). The plasmon is given for light polarised across c, where the crystal conducts best. With the transitions between bands, the lowest plasmon lies at 12.31 eV, where that polarisation's ε₁ rises through zero and ε₂, with the free electrons' part, is 0.55.", "Up to 8 eV, the mean ε₂ of the transitions between bands has a local peak of 11 at 2.5 eV. For light polarised across c, the ε₂ of the transitions between bands is already over 1 at 0.3 eV, the lowest energy that is looked at, so no onset is given. A clear window, in which it stays under 1 just above the plasmon, is looked for only where the plasmon lies under 5 eV.", "At 633 nm, by axis, ε is −8.7 + 9.3i across c and −2.8 + 10i along c. Depending on the polarisation, it reflects 66% across c and 49% along c, a contrast of 17 points.", "Between 0.5 and 5 eV, a small sphere of it in water absorbs with its most prominent peak at 2.18 eV, where its cross-section for each volume is 28 μm² per μm³ and ε is −3.7 + 8.0i for the polarisation that absorbs most. By 5 eV that cross-section has risen further, to 78. The sphere's plasmon needs ε₁ near −3.5 and a small ε₂.", "From 2.30 eV to 4.40 eV, ε₁ is negative for one polarisation and positive for another, and that is the widest of several such stretches. But to count as hyperbolic it has to be larger in size than ε₂ in both, and no such range is 0.05 eV wide. Within that stretch it comes nearest at 2.70 eV, where ε is −3.6 + 10i across c and 2.7 + 7.5i along c."]}, "run_times": {"this_property": ["r²SCAN single point with independent-particle optics (10 atoms, 256 k-points, 128-point k-mesh for the optics, 155 bands, k·p interpolation between the k-points): 2.4 min on 4 vCPUs (AMD EPYC)."]}}